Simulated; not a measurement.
{"formula": "ScSnTaO6", "space_group": "P4_2nm", "property": "Pockels effect", "method": {"name": "r²SCAN perturbation theory for χ⁽²⁾, the Raman tensors, the Born charges and the vibrations at Γ, in a clamped cell at 0 K and at low optical frequency", "program": "The DFT code, with our own scripts for combining those by Veithen, Gonze and Ghosez's formula", "known_error": "In our tests on ten bulk crystals with gaps over 1.5 eV in r²SCAN, a main entry was typically 16% from the measured one and 0.6 to 1.3 times it, but three or four times off against films of AlN and GaN, and other entries were rougher."}, "notes": ["r is in Voigt's notation, with x, y and z along a, b and c. Symmetry gives the entries that aren't listed, and all change sign in the inverted crystal.", "Each largest value is over all polarisations of the light and directions of the field. The field's sense, which isn't given, is the one that makes r positive, and its parts' signs follow that.", "A field E changes the refractive index n by −n³rE/2.", "Where a cation has a lone pair, as Pb, Bi and Sn can, r²SCAN can greatly overstate the polar distortion, as it did in PbTiO₃ and Sn₂P₂S₆.", "The values leave out spin–orbit coupling.", "The remaining notes are on the crystal's structure and ground state.", "In a wide-gap oxide of Ti, V, Nb, Ta, Mo or W, the gap in r²SCAN is typically 0 to 15% below the measured edge of absorption, by our tests."], "structure": {"cell": {"a": 4.769, "c": 9.457}, "sites": [["Sc", "2a", 0, 0, 0], ["Sn", "2a", 0, 0, 0.3318], ["Ta", "2a", 0, 0, 0.6678], ["O", "4c", 0.1896, 0.1896, 0.5038], ["O", "4c", 0.1945, 0.1945, 0.8228], ["O", "4c", 0.2036, 0.2036, 0.1693]], "relaxed_in": "r²SCAN", "starting_structure": "a calculated one from the Alexandria database"}, "values": {"largest_r_pm_per_V": 3.05, "largest_n3r_pm_per_V": 32.9, "largest_n3r_over_the_permittivity_along_the_field_pm_per_V": 1.54, "of_the_largest_r": {"light_polarised": "along c", "field": "along c", "electrons_part_pm_per_V": 0.34, "ions_part_pm_per_V": 2.71, "clamped_permittivity_along_the_field": 21.3, "vibrations_that_give_most": [{"frequency_cm-1": 342, "part_pm_per_V": 2.51, "kinetic_energy": "69% on O, 17% on Sc and 14% on Sn"}]}, "r_pm_per_V": {"r33": 3.05, "r13": 0.43, "r51": 0.16}, "electrons_parts_pm_per_V": {"r33": 0.34, "r13": 0.27, "r51": 0.24}, "ions_parts_pm_per_V": {"r33": 2.71, "r13": 0.16, "r51": -0.08}, "refractive_indices_for_light_polarised": {"across c": 2.087, "along c": 2.209}}, "ground_state": {"method": "r²SCAN", "program": "dft", "energy_above_hull_meV_per_atom": 36, "magnetic_order": "none"}, "notes_on_the_results": {"notes": ["The electrons' response keeps r²SCAN's own gap, which is about 3.1 eV on its k-mesh, though a mesh can miss the band edges. The cell is clamped, as above its acoustic resonances, so the part that a piezoelectric strain adds is left out.", "The product n³r is largest for about the same light and field as r.", "The ratio of n³r to the clamped permittivity along the field is largest for about the same light and field as r."]}, "run_times": {"this_property": ["r²SCAN DFPT Raman tensors and χ⁽²⁾ with their ground state (18 atoms, 32 k-points, 75-point k-mesh for the density and further k-points of its own for the field's response): 47 s on 16 vCPUs (AMD EPYC).", "r²SCAN DFPT Γ-point phonons, permittivity and Born charges with their ground state (18 atoms, 75 k-points, further k-points of its own for the field's response): 27 s on 16 vCPUs (AMD EPYC).", "Together these used 20 vCPU-minutes."]}}